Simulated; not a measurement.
{"formula": "Al2W3O12", "space_group": "Pbcn", "property": "the elastic constants, and the bulk, shear and Young's moduli", "method": {"name": "small strains, starting from the crystal as relaxed in PBE+U (U = 6.2 eV on W)", "program": "our DFT code", "run_in": "PBE+U", "as_run": ["Our DFT code strained the relaxed crystal, in PBE+U."], "by_quantity": ["bulk modulus: PBE+U, Hill's mean"], "in_general": "The cell is strained slightly along each independent direction, its atoms are relaxed, and the elastic constants are read from the stresses, in the ground state's own method and magnetic order. The moduli are Hill's means for a dense polycrystal at 0 K. They say how a perfect crystal gives at first, and nothing of when it yields or breaks. Our DFT code, VASP or ABINIT gives the forces and stresses, and our own scripts fit the constants to them. Outside our DFT code they also relax the atoms, and they correct VASP's stress for its cutoff."}, "notes": ["Our DFT code strained the relaxed crystal, in PBE+U."], "values": {"bulk_modulus_in_GPa": 62, "shear_modulus_in_GPa": 40, "Young's_modulus_in_GPa": 98}, "structure": {"cell": {"a": 12.843, "b": 9.184, "c": 9.269}, "sites": [["Al", "8d", 0.1182, 0.2502, 0.0331], ["W", "4c", 0, 0.5263, 0.25], ["W", "8d", 0.1446, 0.1067, 0.3846], ["O", "8d", 0.0227, 0.185, 0.4341], ["O", "8d", 0.0682, 0.3621, 0.8757], ["O", "8d", 0.092, 0.4131, 0.1582], ["O", "8d", 0.1394, 0.0857, 0.9123], ["O", "8d", 0.1648, 0.1415, 0.1966], ["O", "8d", 0.2455, 0.1852, 0.4923]], "relaxed_in": "PBE+U (U = 6.2 eV on W)", "starting_structure": "a calculated one from the Materials Project"}, "notes_on_the_results": {"notes": ["Elastic constants in GPa (atoms relaxed under strains of about 1%, x along a and y in the plane of a and b): C₁₁ = 91.4, C₁₂ = 25.1, C₁₃ = 27.2, C₂₂ = 139, C₂₃ = 54.3, C₃₃ = 135, C₄₄ = 48.2, C₅₅ = 32.5, C₆₆ = 34.9.", "A polycrystal, by Hill's mean: bulk modulus 62.0 GPa, shear modulus 39.7 GPa, Young's modulus 98.1 GPa, Poisson's ratio 0.24."]}, "run_times": {"this_calculation": ["Our DFT code, PBE+U relaxation in a fixed cell for the elastic constants, 7 runs (68 atoms, 24 k-points): from 27 s (3 steps) to 1.8 min (5 steps) on 16 vCPUs, summing to 8.3 min."]}}